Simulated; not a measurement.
{"series": "1.77 guests per nm² at the asymmetric 35.4° boundary (1 -4 1)/(-11 -4 5) (Σ27) of RuAl (CsCl type)", "what_changes": "the guest", "about": "These values are gathered from the members' own records, and the series may have further members that aren't given here. A pair of members is compared in the methods that have both. The methods disagree on it if two put it in opposite orders, each by more than any stated margin, and it's otherwise too close to tell if one is within that margin. Signs are counted likewise. A percentage is null where the mean size is within the margin. Agreement between methods doesn't show that they're right.", "quantities": [{"quantity": "the added specific resistance at 300 K, in fΩ m²", "methods_and_checks": ["Plane-wave DFT, of one flat boundary in a small repeat, which r²SCAN relaxed from learned potentials' proposals. Clean, it has about 1.7 fΩ m² in r²SCAN. A resistance is from the Landauer transmission, and leaves out the perfect crystals' ballistic one. We found no usable measurement of what a known amount of an impurity adds to a boundary's resistance. On elemental metals' clean boundaries this method missed its lab check, as in earlier studies, since real polycrystals resisted up to several times as much. These energies haven't been compared with measurements."], "members": [{"member": "Al in place of Ru", "note": "The added resistance includes any change of the host's own form, which wasn't told apart from the guests' effect.", "r²SCAN": -0.062, "PBEsol": -0.047, "LAK": -0.086}, {"member": "Ru in place of Al", "note": "The added resistance includes any change of the host's own form, which wasn't told apart from the guests' effect. Moments lower the guest's cell of the bulk by 0.44 eV in r²SCAN (with up to 1.4 μB), 0.11 eV in PBEsol (with up to 1.2 μB) and 0.19 eV in RPBE (with up to 1.3 μB). Every method finds them, so they may well be real. The energy takes that state, unrelaxed, but the structure and the resistance are those of the higher state without spin.", "r²SCAN": 0.22, "PBEsol": 0.19, "LAK": 0.24}], "agreement": {"margin": 0.03, "all methods": {"on_each_member's_sign": {"agree": 2, "disagree": 0}, "on_each_pair's_order": {"agree": 1, "disagree": 0}}, "PBEsol against r²SCAN": {"on_each_member's_sign": {"agree": 2, "disagree": 0}, "on_each_pair's_order": {"agree": 1, "disagree": 0}, "mean_difference": -0.0075, "mean_absolute_difference_as_percent_of_the_mean_size": 16.0, "mean_absolute_difference_in_changes_between_members_as_percent_of_their_mean_size": 16.0}, "LAK against r²SCAN": {"on_each_member's_sign": {"agree": 2, "disagree": 0}, "on_each_pair's_order": {"agree": 1, "disagree": 0}, "mean_difference": -0.002, "mean_absolute_difference_as_percent_of_the_mean_size": 15.6, "mean_absolute_difference_in_changes_between_members_as_percent_of_their_mean_size": 15.6}}}, {"quantity": "the segregation energy from the bulk, in eV for each guest, which favours the boundary if negative", "methods_and_checks": ["Plane-wave DFT, of one flat boundary in a small repeat, which r²SCAN relaxed from learned potentials' proposals. Clean, it has about 1.7 fΩ m² in r²SCAN. A resistance is from the Landauer transmission, and leaves out the perfect crystals' ballistic one. We found no usable measurement of what a known amount of an impurity adds to a boundary's resistance. On elemental metals' clean boundaries this method missed its lab check, as in earlier studies, since real polycrystals resisted up to several times as much. These energies haven't been compared with measurements."], "members": [{"member": "Al in place of Ru", "note": "The added resistance includes any change of the host's own form, which wasn't told apart from the guests' effect.", "r²SCAN": -1.11, "PBEsol": -1.23, "RPBE": -1.16}, {"member": "Ru in place of Al", "note": "The added resistance includes any change of the host's own form, which wasn't told apart from the guests' effect. Moments lower the guest's cell of the bulk by 0.44 eV in r²SCAN (with up to 1.4 μB), 0.11 eV in PBEsol (with up to 1.2 μB) and 0.19 eV in RPBE (with up to 1.3 μB). Every method finds them, so they may well be real. The energy takes that state, unrelaxed, but the structure and the resistance are those of the higher state without spin.", "r²SCAN": -0.54, "PBEsol": -0.86, "RPBE": -0.71}], "agreement": {"margin": 0.1, "all methods": {"on_each_member's_sign": {"agree": 2, "disagree": 0}, "on_each_pair's_order": {"agree": 1, "disagree": 0}}, "PBEsol against r²SCAN": {"on_each_member's_sign": {"agree": 2, "disagree": 0}, "on_each_pair's_order": {"agree": 1, "disagree": 0}, "mean_difference": -0.22, "mean_absolute_difference_as_percent_of_the_mean_size": 26.7, "mean_absolute_difference_in_changes_between_members_as_percent_of_their_mean_size": 35.1}, "RPBE against r²SCAN": {"on_each_member's_sign": {"agree": 2, "disagree": 0}, "on_each_pair's_order": {"agree": 1, "disagree": 0}, "mean_difference": -0.11, "mean_absolute_difference_as_percent_of_the_mean_size": 13.3, "mean_absolute_difference_in_changes_between_members_as_percent_of_their_mean_size": 21.1}}}]}